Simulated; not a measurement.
{"formula": "CaLaPt2As2", "space_group": "P-3m1", "property": "plasma frequency and Fermi velocity", "method": {"name": "r²SCAN", "program": "The DFT code and BoltzTraP2 26.3.1", "known_error": "In our tests on 28 metals, its plasma frequencies missed the measured ones by 13% in the median and were mostly too high, most of all in the magnets Fe and FeSn, at 1.7 and 2.6 times the measured."}, "notes": ["BoltzTraP2 interpolated the bands from 473 irreducible k-points. The sums over the Fermi surface are at 300 K, without spin–orbit coupling. The plasma frequency is Drude's, unscreened. All electrons are taken to have one mean free path λ, which isn't calculated. Correlations that make electrons heavier are left out."], "values": {"plasma_frequency_eV": 3.74, "rms_fermi_velocity_1e5_m_per_s": 7.45, "resistivity_times_mean_free_path_1e-16_ohm_m2": 26.9, "lowest_plasma_frequency_eV": 0.79, "highest_plasma_frequency_eV": 4.55, "resistivity_times_mean_free_path_along_best_axis_1e-16_ohm_m2": 18.2, "resistivity_times_mean_free_path_along_worst_axis_1e-16_ohm_m2": 518}, "structure": {"cell": {"a": 4.289, "c": 8.279}, "sites": [["Ca", "1a", 0, 0, 0], ["La", "1b", 0, 0, 0.5], ["Pt", "2d", "1/3", "2/3", 0.2434], ["As", "2d", "1/3", "2/3", 0.7502]], "relaxed_in": "r²SCAN", "starting_structure": "a calculated one from the Alexandria database"}, "ground_state": {"method": "r²SCAN", "program": "dft", "energy_above_hull_meV_per_atom": 1, "magnetic_order": "none"}, "notes_on_the_results": {"notes": ["The plasma frequency is 4.55 eV in the ab plane and 0.79 along c, with a root mean square of 3.74. On their own k-mesh, these sums have 0.21 states per eV and atom at the Fermi level.", "The resistivity times λ is 18.2 × 10⁻¹⁶ Ω m² in the ab plane and 518 along c, with a harmonic mean of 26.9.", "The remaining notes are on the crystal's structure and ground state.", "Spin–orbit coupling takes the ground state's density of states at the Fermi level from 0.22 to 0.29 per eV per atom."]}, "run_times": {"this_property": ["r²SCAN single point with band energies, 2 runs (6 atoms, 405 k-points): 15 s (bands at 84 k-points) and 17 s (bands at 192 k-points) on 4 vCPUs (AMD EPYC).", "r²SCAN single point with band energies, 3 runs (6 atoms, 405 k-points): from 9 s (bands at 473 k-points) to 10 s (bands at 320 k-points) on 16 vCPUs (AMD EPYC), summing to 28 s.", "BoltzTraP2, band interpolation and Boltzmann transport, 3 runs (6 atoms): from 8 s (5 bands, 473 irreducible k-points) to 9 s (4 bands, 192 irreducible k-points) on 4 vCPUs (AMD EPYC), summing to 26 s.", "Together these used 11 vCPU-minutes."]}}